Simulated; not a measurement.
{"formula": "BaZnGeO4", "space_group": "P6_3", "property": "spontaneous polarisation and its reversal", "method": {"name": "r²SCAN, by the Berry phase along a path from a relaxed non-polar structure, at 0 K", "program": "The DFT code, with our own scripts for that structure, the path, the branch and the barrier", "known_error": "In our tests on 22 ferroelectric phases, the polarisation at 0 K was typically 28% from the one measured at finite temperature and usually too high, by half or more in all five with barriers under 5 meV per atom. At worst it was 6.6 times the measured one in SrBi₂Ta₂O₉ and 3.5 times in Sn₂P₂S₆, or 1.9 and 2.3 times other published values, which we took up only after seeing those misses. No measurement tests the barrier or the field."}, "notes": ["The polarisation is the change from the reference, a non-polar structure halfway to the reversed crystal, on the one branch that the Berry phase follows over 8 points of a path from there to the crystal, which are interpolated and not relaxed. It is the charge that this route carries, and one that moves other atoms, or turns whole molecules, can give another size or the opposite sign.", "The reference was relaxed with its symmetry held, and is given with its own axes, origin and order of sites.", "The shifts of the crystal's sites run from the reference to the crystal, and are measured from the mean of the O atoms.", "The ideal field comes from the path's steepest slope of the energy against the polarisation, with the whole crystal turning over at once. Real crystals switch at far lower fields, by moving the walls between domains, if they don't break down first.", "Of six far references that were found, DFT was given only the two that a learned potential, PET-OMat, chose after relaxing each itself. No value here is the potential's.", "References were sought only in the crystal's primitive cell. An antipolar order that needs a larger cell wasn't tried, and could lie far lower, even below the crystal.", "The remaining notes are on the crystal's structure and ground state.", "The gap in r²SCAN is typically 20 to 30% too narrow, by our tests."], "caution": "Some of these results are doubtful; see the notes after them.", "structure": {"cell": {"a": 9.326, "c": 8.85}, "sites": [["Ba", "2a", 0, 0, 0.0021], ["Ba", "2b", "1/3", "2/3", 0], ["Ba", "2b", "1/3", "2/3", 0.471], ["Zn", "6c", 0.0082, 0.3407, 0.1773], ["Ge", "6c", 0.0138, 0.3308, 0.7798], ["O", "6c", 0.0869, 0.3628, 0.9665], ["O", "6c", 0.1018, 0.5701, 0.2427], ["O", "6c", 0.1093, 0.8843, 0.2587], ["O", "6c", 0.1909, 0.4189, 0.6648]], "relaxed_in": "r²SCAN", "starting_structure": "a calculated one from the Alexandria database"}, "values": {"spontaneous_polarisation_μC_per_cm2": 39.4, "switching_barrier_upper_bound_meV_per_atom": 111, "polar_well_depth_upper_bound_meV_per_atom": 50.7, "ideal_switching_field_upper_bound_MV_per_cm": 87.1, "its_components_along_the_axes_μC_per_cm2": {"c": -39.5}, "quanta_between_branches_μC_per_cm2": {"c": 21.3}, "shifts_along_the_polarisation_Å": {"Ba1": 0.27, "Ba2": 0.59, "Ba3": 0.25, "Zn": 0.94, "Ge": 0.03, "O1": -0.33, "O2": 0.36, "O3": 0.22, "O4": -0.25}, "reference_band_gap_eV": 3.45, "reference_energy_above_the_crystal_meV_per_atom": 50.7, "reference_structure": {"space_group": "P6_3/m", "cell": {"a": 9.216, "c": 9.143}, "sites": [["Ba", "2b", 0, 0, 0], ["Ba", "4f", "1/3", "2/3", 0.0334], ["Zn", "6h", 0.3482, 0.0262, 0.25], ["Ge", "6h", 0.3303, 0.3025, 0.25], ["O", "6h", 0.0843, 0.5605, 0.25], ["O", "6h", 0.1111, 0.8842, 0.25], ["O", "12i", 0.1715, 0.3805, 0.6038]]}}, "ground_state": {"method": "r²SCAN", "program": "dft", "energy_above_hull_meV_per_atom": 17, "magnetic_order": "none"}, "notes_on_the_results": {"notes": ["The path has a hump, 49% of the way from the crystal to the reference. It may be far smaller or absent on a better path, and another route could be easier. Without the hump, the barrier would be the reference's own height.", "The path has a gap at every point that was calculated.", "The search went on to far references, which take a large shear, or a shift of over 1.2 Å for some atom or 0.56 Å as a root mean square. Their paths' values are printed only for comparison, since a real crystal may well not switch by so long a route.", "A far one, in space group P-3c1, lies 90.9 meV per atom above the crystal. Its unrelaxed path's barrier is 395 meV per atom, and it carries 39.4 μC/cm².", "A far one, in space group P6_322, lies 526 meV per atom above the crystal. Its unrelaxed path's barrier is 526 meV per atom, and it carries 24.4 μC/cm²."]}, "run_times": {"this_property": ["r²SCAN relaxation, 5 runs (42 atoms): from 13 s (18 k-points, 3 steps) to 30 s (18 k-points, 13 steps) on 16 vCPUs (AMD EPYC), summing to 1.8 min.", "r²SCAN single point, 2 runs (42 atoms): 12 s (4×4×4 k-mesh) and 19 s (80 k-points) on 16 vCPUs (AMD EPYC).", "r²SCAN single point with band energies, 5 runs (42 atoms): from 12 s (18 k-points, bands at 4 k-points) to 40 s (3×3×3 k-mesh, bands at 39 k-points) on 16 vCPUs (AMD EPYC), summing to 2.1 min.", "r²SCAN single point with band energies (42 atoms, 3×3×3 k-mesh, bands at 3 k-points): 46 s on 4 vCPUs (AMD EPYC).", "r²SCAN single point with Berry-phase polarisation, 20 runs (42 atoms): from 27 s (3×3×3 k-mesh) to 58 s (36 k-points) on 4 vCPUs (AMD EPYC), summing to 15 min.", "r²SCAN single point with Berry-phase polarisation, 9 runs (42 atoms, 3×3×3 k-mesh): 12 to 18 s each on 16 vCPUs (AMD EPYC), summing to 2.1 min.", "The learned potential PET-OMat, screening of polarisation-switching paths (42 atoms, 6 paths): 35 s on 4 vCPUs (Intel Xeon).", "Together these used 2.8 vCPU-hours."]}}